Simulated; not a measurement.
{"formula": "Cu3Au6Ga2", "space_group": "P-1", "property": "Mössbauer parameters", "of": {"nucleus": "197Au"}, "method": {"name": "r²SCAN", "program": "dft", "known_error": "Those of linear gold(I) were 11 to 38% too small, and those of square-planar gold(III) up to 1.9 mm/s off, most of all where the measured one is near zero."}, "notes": ["Spin–orbit coupling is left out, which can move the gradients at and beside Au. In our tests it moved some heavy elements' by next to nothing, and Bi's in Bi₂Se₃ by over half.", "Where the asymmetry is near 1, the signs and Vzz's axis say little."], "values": {"sites": {"Au1": {"isomer_shift_mm_per_s": null, "quadrupole_splitting_mm_per_s": -0.5, "Vzz_1e21_V_per_m2": -4.17, "asymmetry": 0.91, "Vzz_axis": "along a"}, "Au2": {"isomer_shift_mm_per_s": null, "quadrupole_splitting_mm_per_s": 0.91, "Vzz_1e21_V_per_m2": 7.68, "asymmetry": 0.88, "Vzz_axis": "at 53° to its shortest bond (to Ga)"}, "Au3": {"isomer_shift_mm_per_s": null, "quadrupole_splitting_mm_per_s": 0.75, "Vzz_1e21_V_per_m2": 6.48, "asymmetry": 0.74, "Vzz_axis": "at 36° to its shortest bond (to Ga)"}}}, "structure": {"cell": {"a": 4.913, "b": 6.182, "c": 6.505, "alpha": 107.92, "beta": 108.21, "gamma": 97.57}, "sites": [["Cu", "1a", 0, 0, 0], ["Cu", "2i", 0.2843, 0.4513, 0.1005], ["Au", "2i", 0.1615, 0.6062, 0.7482], ["Au", "2i", 0.3771, 0.2601, 0.435], ["Au", "2i", 0.3865, 0.0883, 0.8073], ["Ga", "2i", 0.1245, 0.8082, 0.3108]], "relaxed_in": "r²SCAN", "starting_structure": "a calculated one from the Alexandria database"}, "ground_state": {"method": "r²SCAN", "program": "dft", "energy_above_hull_meV_per_atom": 41, "magnetic_order": "none"}, "notes_on_the_results": {"notes": ["The parameters are for atoms at rest. Velocities are for the γ ray of 77.3 keV. The splitting has the sign of eQVzz, for the ground level's tabulated quadrupole moment Q of +547 mb (Stone, IAEA, INDC(NDS)-0833, 2021). A site's number counts its element's sites in the structure's order.", "At Au1 the isomer shift comes out as +1.00 mm/s.", "At Au2 the isomer shift comes out as +1.05 mm/s.", "At Au3 the isomer shift comes out as +1.32 mm/s.", "By Löwdin's projections in the DFT code, Au1's d orbitals hold 9.73 electrons, and dxy + dx²−y² − (dxz + dyz)/2 − dz² is −0.01, with z along the axis of Vzz; Au2's d orbitals hold 9.70 electrons, and dxy + dx²−y² − (dxz + dyz)/2 − dz² is −0.02, with z along the axis of Vzz; Au3's d orbitals hold 9.69 electrons, and dxy + dx²−y² − (dxz + dyz)/2 − dz² is +0.01, with z along the axis of Vzz. These counts move charge from anions to cations, so they compare only between sites with like neighbours, and to about 0.03 electron. A positive imbalance makes Vzz more positive, but uneven p orbitals, which aren't counted, often outweigh it.", "The isomer shift is against a source in Pt, from the density at the nucleus by a straight line that is fitted to the measured shifts of 12 sites. It misses those by nearly a fifth of their range, so the shift isn't given as a value."]}, "run_times": {"this_property": ["r²SCAN single point with electric field gradients (11 atoms, 1,170 k-points): 88 s on 16 vCPUs (Intel Xeon).", "r²SCAN single point with electric field gradients on a coarser k-mesh as a check (11 atoms, 560 k-points): 45 s on 16 vCPUs (Intel Xeon).", "r²SCAN single point (11 atoms, 560 k-points): 56 s on 16 vCPUs (AMD EPYC).", "Together these used 50 vCPU-minutes."]}}